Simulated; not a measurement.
{"material": "ErSi on InP(110)", "family": "semiconductors under one contact", "design": {"semiconductor": "InP", "face": "(110)", "contact": "ErSi"}, "name": "ErSi on InP(110)", "semiconductor": "InP", "semiconductor_face": "(110)", "contact": "ErSi", "contact_structure": "CrB type", "contact_space_group": "Cmcm", "spin": "none, so any magnetic order is left out", "terminating_element": null, "segregated_element": null, "method": "Periodic cells of alternating semiconductor and contact, each with two interfaces and its own orientation of the contact, which takes the strain. The learned potential PET-MAD chose each cell's endings and arrangement. Our DFT code then relaxed all but the semiconductor's middle in r²SCAN (PAW, 480 eV). A barrier joins r²SCAN's Fermi level to the bulk's HSE06 band edges through the electrostatic potential in that middle, with spin–orbit coupling in the valence edge. It and the interface energy are means of the cell's two interfaces. The interface energy is against the bulk semiconductor and the strained contact, whose strain energy is the learned potential's, at the chemical potentials given, and against the pure element for any added atoms. A relaxation has settled once its forces are under 0.12 eV/Å and the next step promises under 0.03 eV, or once they are under 0.35 eV/Å and two steps have gained under 0.03 eV.", "check_against_measurements": {"summary": "The calculated electron barriers were compared with 84 published values, for cleanly laid metals and a few silicides on 16 semiconductors, and their difference between two semiconductors under one contact was 0.42 eV off (root mean square), or 0.38 eV without two partly finished cases. Diamond, SiC, GaN and ZnO were then set aside, as their barriers had been 0.6 to 1.2 eV off in separate checks of changing the contact, and on the other eleven it was 0.30 eV off, against 0.58 eV for predicting none, with barriers that were 0.16 eV too low on average, and nearly 0.4 eV on ZnS, ZnTe and CdTe. The difference between two contacts on one III–V crystal was worse than predicting none, and so was that between two nitrides or other such compounds on Si or Ge. On Ge, counting a later comparison, six of the seven contacts that were calculated under 0.35 eV measure 0.49 to 0.60. The ordered alloys, InAs, GaSb, AlSb, AlP, BP, BAs, BeTe, CdSe, the polar faces of CdS, compound contacts on any of these but Si and Ge, hole barriers, interface energies and the effect of changing the face are unchecked.", "properties": {"electron barrier": {"bar": "missed, with an error in a change of 0.42 eV, against a bar of 0.40 and 1.50 for predicting no change, once two partly finished cases are counted", "least_change_taken_as_resolved": "0.45 eV"}}, "failed": {"a barrier's change between two contacts on one III–V crystal": "an error in a change of 0.22 eV, against a bar of 0.40 and 0.17 for predicting no change", "a barrier's change between two nitrides or other such compounds on Si or Ge": "an error in a change of 0.36 eV, against a bar of 0.40 and 0.26 for predicting no change"}}, "known_limit": "Where our DFT code holds a lanthanide's 4f shell in the core, it uses pslibrary's PAW files with an added f projector. That projector was set by agreement with VASP, so a repeat in VASP isn't wholly independent.", "notes": ["the 4f electrons of Er are held in the core, as for a trivalent atom", "every interface is clean and at 0 K; the search lets the outer 3 to 4 Å of each crystal mix, which for a reactive metal can take up most or all of the contact, as that may be only 11 Å thick", "the search is short and can miss the lowest arrangement, and the barriers have no image lowering or band bending", "the k-mesh is shifted to leave out the zone's centre, so states at a band's very edge aren't sampled; a negative barrier means that the Fermi level lies in the band, and its size is rough", "VASP supplied the band edges' small steps from the k-mesh to the true extrema, and the spin–orbit shift", "the learned potential was given Y in place of Er"], "caution": "Some of these results are doubtful; see the notes after them.", "electron_barrier_eV": 0.2, "hole_barrier_eV": 1.14, "hse06_band_gap_eV": 1.34, "interface_energy_J_per_m2": -0.49, "values_are": "means over the cells", "cells_without_a_result": 0, "barrier_standard_error_eV": 0.14, "barrier_standard_error_is": "from the 0.14 eV by which such a contact's cells usually scatter", "chemical_potentials_against_the_elements_eV": {"In": -0.38, "P": -0.38, "Er": -0.9, "Si": -0.9}, "cells": [{"contact_face": "(010)", "contact_strains_percent": [3.7, -1.1], "area_angstrom2": 98.6, "formula": "Er38In43P47Si24", "electron_barrier_eV": 0.2, "hole_barrier_eV": 1.14, "interface_energy_J_per_m2": -0.49, "depth_of_the_deepest_atom_whose_bonding_differs_from_the_bulks_angstrom": 4.0, "k_mesh": [4, 2, 1], "largest_force_eV_per_angstrom": 0.039, "relaxation_settled": true, "thickest_mixed_layer_angstrom": 2.7, "contact_atoms": 62, "contact_atoms_over_3.6_angstrom_from_the_semiconductors": 37, "structure_from_the_learned_potential": {"lattice_angstrom": [[8.349, 0.0, 0.0], [0.0, 11.807, 0.0], [-4.17, 3.09, 37.803]], "species": ["Si", "Si", "Si", "Si", "Si", "Si", "Er", "Er", "Er", "Er", "Er", "Er", "Er", "Er", "Er", "Er", "Er", "Er", "P", "P", "P", "P", "In", "P", "P", "In", "In", "P", "P", "In", "In", "In", "P", "In", "P", "P", "P", "In", "In", "In", "In", "In", "In", "P", "P", "P", "P", "In", "In", "In", "In", "P", "P", "P", "P", "In", "In", "In", "In", "P", "P", "P", "P", "In", "In", "In", "In", "P", "P", "P", "P", "In", "In", "In", "In", "P", "P", "P", "P", "In", "In", "In", "In", "P", "P", "P", "P", "P", "In", "In", "P", "P", "In", "P", "In", "In", "In", "P", "In", "Er", "P", "P", "Er", "P", "In", "In", "In", "Er", "Er", "P", "P", "Er", "P", "Er", "Er", "Er", "Er", "Er", "Er", "Er", "Er", "Er", "Si", "Si", "Si", "Si", "Si", "Si", "Si", "Si", "Si", "Si", "Si", "Si", "Er", "Er", "Er", "Er", "Er", "Er", "Er", "Er", "Er", "Er", "Er", "Er", "Si", "Si", "Si", "Si", "Si", "Si"], "cartesian_positions_angstrom": [[4.195, 10.503, -15.24], [0.019, 10.504, -15.224], [0.032, 2.647, -15.216], [4.183, 2.656, -15.185], [0.028, 6.565, -15.178], [4.187, 6.558, -15.159], [2.11, 0.677, -14.604], [6.278, 0.688, -14.597], [6.286, 4.598, -14.569], [6.281, 8.541, -14.563], [2.112, 8.548, -14.548], [2.107, 4.605, -14.439], [8.334, 2.534, -12.197], [8.311, 6.654, -12.069], [4.222, 2.541, -12.029], [4.264, 6.587, -12.016], [0.015, 10.555, -11.988], [4.203, 10.545, -11.994], [2.142, 0.623, -11.899], [6.264, 0.674, -11.866], [6.264, 8.473, -11.815], [2.123, 8.394, -11.799], [2.031, 4.55, -10.941], [4.417, 4.699, -9.895], [8.116, 5.146, -9.806], [1.371, 2.002, -9.601], [6.592, 2.905, -9.582], [4.211, 10.401, -9.254], [0.033, 10.423, -9.24], [2.115, 8.983, -9.186], [6.303, 8.977, -9.178], [4.21, 5.75, -7.464], [6.258, 1.605, -7.352], [0.032, 5.889, -7.348], [2.153, 7.296, -7.303], [6.26, 7.309, -7.282], [2.089, 1.438, -7.257], [4.221, 0.066, -7.242], [8.284, 0.063, -7.184], [2.087, 2.952, -5.218], [2.087, 8.855, -5.218], [6.262, 2.952, -5.218], [6.262, 8.855, -5.218], [0.0, 10.331, -5.218], [0.0, 4.428, -5.218], [4.174, 10.331, -5.218], [4.174, 4.428, -5.218], [4.174, 5.904, -3.131], [4.174, 0.0, -3.131], [0.0, 5.904, -3.131], [0.0, 0.0, -3.131], [2.087, 1.476, -3.131], [2.087, 7.38, -3.131], [6.262, 1.476, -3.131], [6.262, 7.38, -3.131], [6.262, 8.855, -1.044], [6.262, 2.952, -1.044], [2.087, 8.855, -1.044], [2.087, 2.952, -1.044], [4.174, 4.428, -1.044], [4.174, 10.331, -1.044], [0.0, 4.428, -1.044], [0.0, 10.331, -1.044], [0.0, 0.0, 1.044], [0.0, 5.904, 1.044], [4.174, 0.0, 1.044], [4.174, 5.904, 1.044], [6.262, 7.38, 1.044], [6.262, 1.476, 1.044], [2.087, 7.38, 1.044], [2.087, 1.476, 1.044], [2.087, 2.952, 3.131], [2.087, 8.855, 3.131], [6.262, 2.952, 3.131], [6.262, 8.855, 3.131], [0.0, 10.331, 3.131], [0.0, 4.428, 3.131], [4.174, 10.331, 3.131], [4.174, 4.428, 3.131], [4.174, 5.904, 5.218], [4.174, 0.0, 5.218], [0.0, 5.904, 5.218], [0.0, 0.0, 5.218], [2.087, 1.476, 5.218], [2.087, 7.38, 5.218], [6.262, 1.476, 5.218], [6.262, 7.38, 5.218], [0.037, 10.245, 7.172], [2.179, 2.988, 7.232], [6.166, 2.965, 7.248], [4.19, 10.303, 7.297], [4.202, 4.568, 7.356], [2.122, 8.797, 7.398], [8.336, 4.464, 7.421], [6.3, 8.759, 7.479], [7.491, 6.603, 9.063], [8.324, 11.463, 9.359], [6.227, 1.368, 9.34], [4.007, 11.794, 9.394], [2.944, 5.326, 9.702], [1.558, 7.685, 9.708], [2.56, 2.29, 9.745], [8.314, 2.988, 9.848], [6.286, 9.422, 10.394], [0.264, 9.456, 11.531], [4.054, 9.797, 11.609], [0.076, 5.561, 11.64], [6.364, 0.148, 11.981], [2.021, 0.249, 12.011], [4.178, 5.628, 12.185], [8.315, 2.02, 12.448], [6.126, 7.578, 12.479], [4.241, 1.759, 12.53], [2.277, 7.531, 12.628], [2.276, 3.648, 12.674], [6.091, 3.706, 12.685], [0.049, 9.688, 14.867], [4.2, 9.722, 14.901], [0.019, 5.766, 14.943], [4.209, 5.739, 15.025], [0.026, 1.782, 15.099], [4.199, 1.768, 15.167], [6.291, 7.746, 15.594], [2.116, 7.721, 15.636], [2.103, 3.783, 15.711], [6.296, 3.779, 15.71], [2.1, 11.629, 15.732], [6.308, 11.617, 15.733], [2.11, 5.76, 17.257], [6.296, 5.761, 17.242], [2.11, 9.651, 17.224], [6.297, 9.65, 17.213], [2.102, 1.796, 17.324], [6.301, 1.794, 17.322], [0.025, 7.711, 17.961], [4.208, 7.718, 17.965], [0.029, 11.603, 17.994], [4.203, 11.601, 17.991], [0.026, 3.795, 17.997], [4.203, 3.79, 18.008], [2.111, 5.753, 20.28], [6.29, 5.753, 20.281], [2.112, 9.649, 20.286], [6.29, 9.651, 20.29], [2.115, 1.788, 20.29], [6.287, 1.786, 20.287], [0.011, 7.705, 21.032], [4.213, 7.705, 21.019], [0.024, 11.616, 21.01], [4.203, 11.616, 21.008], [0.023, 3.777, 20.99], [4.202, 3.777, 20.984]]}, "structure_relaxed_in_r2scan": {"lattice_angstrom": [[8.349, 0.0, 0.0], [0.0, 11.807, 0.0], [-4.162, 3.075, 37.483]], "species": ["Si", "Si", "Si", "Si", "Si", "Si", "Er", "Er", "Er", "Er", "Er", "Er", "Er", "Er", "Er", "Er", "Er", "Er", "P", "P", "P", "P", "In", "P", "P", "In", "In", "P", "P", "In", "In", "In", "P", "In", "P", "P", "P", "In", "In", "In", "In", "In", "In", "P", "P", "P", "P", "In", "In", "In", "In", "P", "P", "P", "P", "In", "In", "In", "In", "P", "P", "P", "P", "In", "In", "In", "In", "P", "P", "P", "P", "In", "In", "In", "In", "P", "P", "P", "P", "In", "In", "In", "In", "P", "P", "P", "P", "P", "In", "In", "P", "P", "In", "P", "In", "In", "In", "P", "In", "Er", "P", "P", "Er", "P", "In", "In", "In", "Er", "Er", "P", "P", "Er", "P", "Er", "Er", "Er", "Er", "Er", "Er", "Er", "Er", "Er", "Si", "Si", "Si", "Si", "Si", "Si", "Si", "Si", "Si", "Si", "Si", "Si", "Er", "Er", "Er", "Er", "Er", "Er", "Er", "Er", "Er", "Er", "Er", "Er", "Si", "Si", "Si", "Si", "Si", "Si"], "cartesian_positions_angstrom": [[4.186, 10.52, -15.118], [0.023, 10.521, -15.112], [0.022, 2.637, -15.099], [4.181, 2.646, -15.052], [0.027, 6.603, -15.066], [4.186, 6.597, -15.031], [2.106, 0.687, -14.533], [6.269, 0.672, -14.551], [6.284, 4.619, -14.48], [6.28, 8.585, -14.507], [2.111, 8.576, -14.491], [2.101, 4.611, -14.374], [8.282, 2.535, -12.16], [8.346, 6.724, -12.037], [4.235, 2.551, -11.98], [4.267, 6.615, -11.971], [0.024, 10.585, -11.956], [4.191, 10.568, -11.968], [2.141, 0.638, -11.875], [6.26, 0.661, -11.875], [6.272, 8.49, -11.806], [2.143, 8.46, -11.8], [2.037, 4.564, -11.064], [4.422, 4.698, -9.916], [8.159, 5.188, -9.852], [1.35, 2.049, -9.618], [6.631, 2.895, -9.583], [4.215, 10.398, -9.262], [0.023, 10.417, -9.24], [2.112, 8.996, -9.176], [6.3, 8.969, -9.162], [4.206, 5.743, -7.478], [6.258, 1.595, -7.347], [0.038, 5.892, -7.369], [2.158, 7.296, -7.297], [6.255, 7.293, -7.269], [2.098, 1.461, -7.281], [4.218, 0.062, -7.252], [8.302, 0.07, -7.193], [2.087, 2.952, -5.218], [2.087, 8.855, -5.218], [6.262, 2.952, -5.218], [6.262, 8.855, -5.218], [0.0, 10.331, -5.218], [0.0, 4.428, -5.218], [4.174, 10.331, -5.218], [4.174, 4.428, -5.218], [4.174, 5.904, -3.131], [4.174, 0.0, -3.131], [0.0, 5.904, -3.131], [0.0, 0.0, -3.131], [2.087, 1.476, -3.131], [2.087, 7.38, -3.131], [6.262, 1.476, -3.131], [6.262, 7.38, -3.131], [6.262, 8.855, -1.044], [6.262, 2.952, -1.044], [2.087, 8.855, -1.044], [2.087, 2.952, -1.044], [4.174, 4.428, -1.044], [4.174, 10.331, -1.044], [0.0, 4.428, -1.044], [0.0, 10.331, -1.044], [0.0, 0.0, 1.044], [0.0, 5.904, 1.044], [4.174, 0.0, 1.044], [4.174, 5.904, 1.044], [6.262, 7.38, 1.044], [6.262, 1.476, 1.044], [2.087, 7.38, 1.044], [2.087, 1.476, 1.044], [2.087, 2.952, 3.131], [2.087, 8.855, 3.131], [6.262, 2.952, 3.131], [6.262, 8.855, 3.131], [0.0, 10.331, 3.131], [0.0, 4.428, 3.131], [4.174, 10.331, 3.131], [4.174, 4.428, 3.131], [4.174, 5.904, 5.218], [4.174, 0.0, 5.218], [0.0, 5.904, 5.218], [0.0, 0.0, 5.218], [2.087, 1.476, 5.218], [2.087, 7.38, 5.218], [6.262, 1.476, 5.218], [6.262, 7.38, 5.218], [0.036, 10.293, 7.231], [2.182, 2.978, 7.248], [6.176, 2.962, 7.273], [4.216, 10.325, 7.34], [4.201, 4.574, 7.38], [2.13, 8.836, 7.398], [8.358, 4.49, 7.455], [6.323, 8.743, 7.514], [7.559, 6.644, 9.146], [8.352, 11.514, 9.444], [6.234, 1.419, 9.39], [4.016, 11.8, 9.478], [2.9, 5.301, 9.697], [1.651, 7.712, 9.738], [2.494, 2.234, 9.749], [8.317, 3.0, 9.858], [6.279, 9.499, 10.491], [0.264, 9.483, 11.641], [4.056, 9.854, 11.772], [0.047, 5.531, 11.714], [6.369, 0.177, 12.037], [2.001, 0.271, 12.116], [4.186, 5.605, 12.142], [8.312, 2.084, 12.424], [6.116, 7.55, 12.447], [4.239, 1.8, 12.44], [2.303, 7.474, 12.552], [2.295, 3.629, 12.608], [6.071, 3.696, 12.656], [0.053, 9.677, 14.834], [4.197, 9.669, 14.889], [0.019, 5.755, 14.887], [4.21, 5.748, 14.962], [0.02, 1.754, 15.03], [4.201, 1.743, 15.066], [6.292, 7.719, 15.507], [2.121, 7.7, 15.528], [2.107, 3.758, 15.587], [6.288, 3.753, 15.601], [2.1, 11.625, 15.549], [6.308, 11.604, 15.558], [2.112, 5.728, 17.194], [6.297, 5.742, 17.186], [2.109, 9.656, 17.131], [6.301, 9.651, 17.119], [2.109, 1.784, 17.209], [6.297, 1.778, 17.219], [0.028, 7.707, 17.82], [4.207, 7.712, 17.828], [0.029, 11.594, 17.841], [4.203, 11.592, 17.828], [0.026, 3.773, 17.84], [4.204, 3.773, 17.85], [2.111, 5.736, 20.121], [6.294, 5.746, 20.12], [2.113, 9.656, 20.123], [6.294, 9.653, 20.12], [2.118, 1.785, 20.114], [6.292, 1.78, 20.115], [0.018, 7.698, 20.825], [4.21, 7.703, 20.8], [0.026, 11.622, 20.775], [4.211, 11.626, 20.759], [0.022, 3.768, 20.754], [4.21, 3.764, 20.747]]}}], "notes_on_the_results": {"notes": ["in cell 1 the two interfaces together are rich in the semiconductor's anions, as the search could choose among a face's endings and add atoms; a real contact with fewer to draw on could have another barrier", "the chemical potentials given are in the middle of the range that the two crystals allow; the search could add or remove atoms at those, as if from a reservoir, and the interface energy includes what that gained; had the two crystals been their only source, with pure elements left over, the same cells would give about 0.7 J/m², or less if those elements reacted in turn", "in its cell the two crystals have mixed, so the interface isn't abrupt: the barrier there is that of the mixed layer found, and not of the contact's own crystal and face, and the interface energy includes the heat of that reaction, as far as this thin cell and short search let it go"]}, "run_times": ["structure search with the learned potential PET-MAD, 4 runs (144 to 155 atoms): 490 to 679 s each on 16 vCPUs (AMD EPYC, Intel Xeon).", "r²SCAN relaxation in our DFT code (152 atoms): 346 s on 16 vCPUs (Intel Xeon).", "r²SCAN single point in our DFT code (152 atoms): 1,038 s on 16 vCPUs (Intel Xeon)."]}